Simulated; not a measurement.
{"series": "P in place of the Si on the dangling bonds in a stack of nitrided SiO₂ on Si(001)", "what_changes": "the site", "about": "These values are gathered from the members' own records, and the series may have further members that aren't given here. A pair of members is compared in the methods that have both. The methods disagree on it if two put it in opposite orders, each by more than any stated margin, and it's otherwise too close to tell if one is within that margin. Signs are counted likewise. A percentage is null where the mean size is within the margin. Agreement between methods doesn't show that they're right.", "quantities": [{"quantity": "the energy that passivation takes up, in eV, with atoms exchanged with their elements and the Fermi level at mid-gap in Si", "methods_and_checks": ["Plane-wave PAW DFT, with waves that fade out about a cutoff of 510 eV and end at 561, the one k-point (¼, ¼, ¼) and 0.01 eV of Gaussian smearing. The meta-GGA r²SCAN and the screened hybrid HSE06 each relaxed all the atoms, at a fixed lattice. The learned potential PET-MAD proposed the forms. Each defect is in its lowest held charge, and a group such as OH is whole unless a note says otherwise. A layer's band edges are calculated apart, in the same functional on a k-mesh, and lined up by the potential at its inner atoms. They are the bulk material's, and lack a thin layer's confinement, though a monolayer's are those of the lone sheet. A crystal's have r²SCAN's shift from spin–orbit coupling, which nothing else has, and a glass's lie in the tails of its bands. Against 10 measured activation energies of H₂'s reaction with dangling bonds and of the H's loss, with zero-point terms, HSE06 was 0.35 eV off on average (16% of their size). That missed our marks, but beat predicting no change between like cases. The others' mean misses were: HISS 0.36 eV (17%), r²SCAN 0.39 eV (18%). At the Si and Ge of a channel, its barriers counted from H₂ in the gas were on average 0.33 eV too low (21%), and its energies to free an H atom 0.48 eV too high (18%). Some of the measured barriers count from H₂ dissolved in the oxide, which could move that first error by 0.1 eV (6%) either way. Those are all in Si, SiGe, SiC or SiO₂, and no other material's, passivant's or step's energy was checked. r²SCAN's anharmonic X–H stretches were on average 2.6% from 12 measured ones, some of them on free surfaces. That failed our check, as it did no better between like cases than predicting no change. Against 10 measured levels of dangling bonds at Si and SiC under SiO₂, HSE06 was 0.58 eV off on average (28% of the gap). That failed our check, as it did no better between like cases than predicting no change. On Si its +1/0 levels were on average 0.31 eV too low (28%), and its 0/−1 levels 0.13 eV too high (12%). On SiC those of a C adatom over a second-layer C, which may not be the measured centre, were 2.01 eV too high (62%). Against 46 measured levels of main-group defects in bulk crystals, placed in the middle of such stacks' channels, HSE06 gave a value for 43, and was 0.13 eV off on average (7% of the gap). That missed our marks, but beat predicting no change between like cases. Against 24 measured levels of transition metals placed likewise, HSE06 was 0.18 eV off on average (13% of the gap). That passed our check. Against 9 measured levels in insulators, which are less surely assigned, HSE06 gave a value for 7, and was 0.54 eV off on average (8% of the insulator's calculated gap), mostly too low. That missed our marks, but beat predicting no change between like cases. Against 36 measured valence offsets at insulators, HSE06 was 0.73 eV off on average (36% of their size), mostly too low. That missed our marks, but beat predicting no change between like cases. HSE06's isotropic hyperfine couplings were a median of 22% from 9 measured ones. That missed our marks, but beat predicting no change between like cases."], "members": [{"member": "a dangling bond on Si, backed by three O, at H148, 5.9 Å into the amorphous SiO₂ from interface 1, Si(001) under nitrided SiO₂", "HSE06": 0.84, "HISS": 0.98, "r²SCAN": 1.03}, {"member": "a dangling bond on Si, backed by three Si, at H133, 1.4 Å into the Si from interface 1, Si(001) under nitrided SiO₂", "HSE06": -1.49, "HISS": -1.51, "r²SCAN": -1.44}], "agreement": {"margin": 0.05, "all methods": {"on_each_member's_sign": {"agree": 2, "disagree": 0}, "on_each_pair's_order": {"agree": 1, "disagree": 0}}, "HISS against HSE06": {"on_each_member's_sign": {"agree": 2, "disagree": 0}, "on_each_pair's_order": {"agree": 1, "disagree": 0}, "mean_difference": 0.06, "mean_absolute_difference_as_percent_of_the_mean_size": 6.9, "mean_absolute_difference_in_changes_between_members_as_percent_of_their_mean_size": 6.9}, "r²SCAN against HSE06": {"on_each_member's_sign": {"agree": 2, "disagree": 0}, "on_each_pair's_order": {"agree": 1, "disagree": 0}, "mean_difference": 0.12, "mean_absolute_difference_as_percent_of_the_mean_size": 10.3, "mean_absolute_difference_in_changes_between_members_as_percent_of_their_mean_size": 6.0}}}]}